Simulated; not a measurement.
{"material": "amorphous SiO₂/largely crystalline HfO₂ with an oxide layer of 75% Sn and 25% Tc", "family": "dipole layers between amorphous silica and largely crystalline hafnia", "design": {"dopant": "Tc", "codopant": "Sn", "share": 75}, "added_cations_1e14_per_cm2": {"Sn": 5.44, "Tc": 1.81}, "method": "Learned potentials made this structure. NEP89 quenched the two films, and PET-MAD relaxed them, and then, with every mass set to 25 u, melted the middle of the stack at 5000 K, held it at 3200 K for 4.5 ps, cooled it to 1400 K in 9 ps and then to 100 K, and relaxed it. r²SCAN at 500 eV (PAW, Γ point, dipole correction) then relaxed it for up to 12 steps, towards 0.12 eV/Å. Atoms tagged 0 stayed where the potentials put them, and those tagged 2 moved as one body. The undoped stacks' and crystalline oxides' values were calculated beforehand in the DFT code, with the same PAW files. A threshold shift is the vacuum step of a blank, which is the same stack with a layer of HfO₂, less this stack's. In trials with Tc alone, no chain of bonds joined the silica to the hafnia in 8 of 11 cells. The shift of such a cell is that of two separate faces with the oxide between them, and not of a bonded gate stack.", "check_against_measurements": "This method missed its check: for six elements, differences between mean shifts were 0.32 V off, where 0.25 was allowed and predicting no change gives 0.44. That supports a large change's direction, and not its size. The other quantities are unchecked. No measured shift was compared for Sn. No measured shift was compared for Tc.", "limits": "There is no silicon channel, gate metal or fixed charge, and the layer was put at the interface by hand. The potentials have no explicit long-range electrostatics. PET-MAD's energies favour large dipoles more than r²SCAN's do, so it probably exaggerates differences between layers. The slab's free faces can set its gap. The melt's height is fixed by an assumed volume for each oxide, which the added thickness mostly repeats.", "note": "This is one small glass. Its step scatters from glass to glass by 0.6 to 1.2 V, depending on the layer, so only the mean of many is a prediction. A state's shares are as the DFT code divides it among the atoms, and another division would give other shares.", "zero_of_the_shifts": "The blank only adds HfO₂ to HfO₂, which should shift nothing, yet its vacuum step lies 0.26 ± 0.05 V from that of the stack with no layer, for an unknown cause. So the zero of these shifts is unsure by about that much, and those from the blank were mostly more negative than the measured ones.", "threshold_shift_of_all_cells_V": {"mean": 0.016, "standard_error": 0.079, "cells": 110, "mean_from_the_stack_with_no_layer": 0.303}, "r2SCAN": {"vacuum_step_hafnia_less_silica_eV": -1.819, "slab_gap_eV": 0.936, "highest_filled_state_shares": {"Si": 0.0, "O": 0.95, "Hf": 0.03, "Sn": 0.02, "Tc": 0.01}, "lowest_empty_state_shares": {"Si": 0.0, "O": 0.48, "Hf": 0.03, "Sn": 0.0, "Tc": 0.49}, "threshold_shift_V": -0.022, "largest_force_left_eV_per_angstrom": 0.117, "dopants": {"Sn": {"effective_coordination_number": 4.77, "oxygen_bond_angstrom": 2.016, "share_of_its_oxygens_on_Si": 0.35, "share_of_its_oxygens_on_Hf": 0.65}, "Tc": {"effective_coordination_number": 4.03, "oxygen_bond_angstrom": 1.745, "share_of_its_oxygens_on_Si": 0.12, "share_of_its_oxygens_on_Hf": 0.5}}, "Si_O_Si_bridges": 41, "oxygens_on_one_Si": 14, "O_O_bonds": 0}, "structure_from_the_learned_potentials": {"cell_angstrom": [10.5, 10.5, 30.0], "elements": "Si O O O O Si Si O O O Si O Si O O Si Si O Si Si O O O O O O O Si O O Si O O O O O O O Si O Si Si O O Si O Si O O O O Si O O O O Si O O O Si O O Si O O Si O O Si Si Si O O O O Hf O O Hf Hf O O O O O Hf O O O O O Hf O O O Hf O O O O O O Hf O O Hf Hf Hf O O O O O Hf O O Hf Hf Hf O O Hf O O Hf O O O O Hf Hf O O Hf O Hf O Hf Hf O Hf Hf O Sn O O O Tc O O O O O O Tc O Sn O O O O O O Sn Sn Sn O Sn O O", "tags": "111110100100100011010101010011010011110010011010100100100001111001011011112111211211121112121122212211112122121221111112222221212122112222122222111111111111111111111111111", "positions_angstrom": [[1.804, 6.096, 13.443], [7.153, 9.429, 11.855], [1.998, 8.196, 11.065], [0.22, 1.407, 13.22], [0.561, 6.032, 12.4], [1.683, 9.349, 5.82], [9.234, 6.676, 9.515], [3.358, 4.165, 8.416], [4.925, 0.256, 5.578], [8.484, 7.798, 10.361], [9.61, 0.079, 6.005], [5.833, 0.377, 8.045], [3.407, 1.16, 11.295], [0.012, 7.313, 8.697], [5.95, 8.423, 5.248], [5.747, 9.278, 8.315], [8.204, 1.516, 9.8], [3.267, 2.252, 12.479], [7.364, 8.308, 6.093], [6.749, 0.348, 15.177], [2.105, 6.207, 7.664], [3.106, 6.203, 12.454], [8.967, 1.576, 5.827], [6.98, 3.615, 15.043], [4.511, 8.769, 7.369], [5.608, 8.909, 9.819], [7.072, 8.589, 7.676], [4.584, 9.181, 5.775], [8.227, 10.384, 9.733], [4.803, 0.304, 11.473], [1.116, 0.447, 8.125], [1.327, 9.052, 17.012], [8.209, 4.13, 6.517], [3.106, 8.949, 5.097], [10.082, 9.481, 11.488], [4.416, 3.165, 15.346], [6.897, 2.058, 10.608], [6.219, 0.965, 13.784], [8.014, 2.541, 6.749], [8.266, 6.064, 8.417], [8.529, 9.3, 10.907], [0.682, 6.831, 7.292], [0.907, 7.991, 6.214], [0.457, 3.547, 11.839], [5.574, 9.366, 11.361], [1.533, 2.036, 8.11], [9.921, 2.366, 12.189], [8.243, 2.182, 8.321], [1.534, 5.033, 10.021], [2.145, 10.183, 7.132], [6.48, 2.259, 6.341], [1.159, 9.581, 10.998], [10.131, 0.107, 7.562], [10.202, 5.732, 6.636], [3.08, 0.448, 15.064], [7.892, 6.78, 5.923], [8.597, 5.654, 6.867], [3.987, 2.076, 7.15], [8.492, 9.428, 5.685], [9.548, 5.405, 10.45], [5.421, 4.166, 14.589], [3.63, 6.516, 9.865], [9.535, 1.797, 10.703], [5.31, 1.259, 6.782], [0.48, 10.253, 5.126], [3.416, 1.839, 9.81], [3.064, 2.584, 8.348], [1.17, 10.193, 9.519], [4.59, 8.198, 11.913], [2.675, 5.5, 8.983], [3.362, 7.294, 11.299], [0.419, 5.005, 11.183], [1.834, 2.483, 15.753], [7.998, 0.455, 18.681], [2.027, 9.332, 23.089], [0.348, 0.337, 21.399], [3.55, 4.042, 19.577], [3.724, 8.617, 17.803], [9.026, 9.332, 23.088], [3.682, 1.665, 16.53], [0.144, 4.322, 19.473], [3.777, 9.006, 24.902], [2.075, 9.297, 19.902], [6.17, 7.924, 17.624], [8.913, 5.593, 19.363], [2.023, 1.359, 22.888], [1.988, 1.104, 20.48], [0.274, 5.572, 21.284], [3.712, 5.424, 21.29], [5.526, 4.08, 23.088], [9.066, 2.926, 20.028], [9.027, 4.084, 23.091], [5.478, 1.165, 20.758], [3.306, 0.676, 18.572], [3.776, 1.313, 24.842], [0.275, 6.565, 24.852], [3.778, 10.445, 23.371], [7.098, 7.598, 20.265], [7.276, 6.564, 24.847], [2.027, 4.084, 23.086], [1.953, 4.764, 14.345], [7.284, 0.434, 21.309], [3.768, 0.043, 21.214], [5.52, 6.464, 20.773], [0.279, 3.754, 24.901], [7.193, 5.216, 21.283], [5.526, 7.86, 24.478], [0.275, 10.447, 23.372], [6.073, 7.582, 15.721], [7.275, 3.754, 24.903], [2.612, 6.199, 16.724], [0.275, 9.008, 24.901], [9.024, 1.36, 22.891], [9.004, 8.562, 17.635], [0.12, 9.206, 18.518], [0.381, 7.567, 19.838], [1.531, 2.986, 20.094], [9.13, 0.874, 20.479], [2.042, 6.825, 20.751], [9.026, 7.86, 24.478], [9.027, 6.611, 22.894], [3.778, 6.564, 24.85], [5.526, 2.608, 24.477], [5.524, 1.359, 22.891], [0.276, 1.314, 24.844], [9.104, 7.041, 20.739], [7.274, 9.005, 24.902], [1.568, 7.447, 14.274], [5.524, 6.607, 22.894], [7.75, 3.736, 17.563], [9.026, 2.609, 24.477], [2.025, 7.861, 24.481], [5.431, 5.027, 19.348], [5.548, 9.946, 19.484], [0.277, 5.199, 23.378], [5.527, 9.33, 23.086], [3.777, 5.198, 23.376], [7.277, 1.313, 24.848], [2.513, 7.947, 15.903], [7.277, 5.196, 23.376], [2.025, 6.611, 22.897], [2.026, 2.609, 24.473], [7.278, 10.447, 23.374], [3.776, 3.755, 24.901], [7.398, 4.174, 19.49], [5.674, 0.888, 16.479], [6.901, 9.263, 15.064], [0.4, 4.267, 17.585], [3.761, 9.429, 19.247], [5.471, 5.711, 14.99], [3.915, 2.488, 20.722], [2.052, 5.436, 19.372], [5.526, 3.877, 12.977], [3.976, 7.783, 20.342], [8.56, 2.855, 12.896], [8.255, 4.939, 14.998], [9.798, 4.321, 15.202], [1.915, 4.412, 16.344], [6.26, 2.4, 19.325], [4.335, 8.276, 15.311], [0.293, 0.655, 19.058], [8.069, 1.066, 15.794], [7.972, 6.264, 16.057], [3.273, 3.389, 17.705], [7.425, 8.969, 18.749], [6.695, 2.38, 12.538], [7.305, 1.845, 17.454], [9.019, 9.158, 20.194], [2.023, 1.686, 13.925], [2.147, 0.166, 11.737], [8.196, 5.629, 13.475]]}, "structure_after_r2SCAN": {"cell_angstrom": [10.5, 10.5, 30.0], "elements": "Si O O O O Si Si O O O Si O Si O O Si Si O Si Si O O O O O O O Si O O Si O O O O O O O Si O Si Si O O Si O Si O O O O Si O O O O Si O O O Si O O Si O O Si O O Si Si Si O O O O Hf O O Hf Hf O O O O O Hf O O O O O Hf O O O Hf O O O O O O Hf O O Hf Hf Hf O O O O O Hf O O Hf Hf Hf O O Hf O O Hf O O O O Hf Hf O O Hf O Hf O Hf Hf O Hf Hf O Sn O O O Tc O O O O O O Tc O Sn O O O O O O Sn Sn Sn O Sn O O", "tags": "111110100100100011010101010011010011110010011010100100100001111001011011112111211211121112121122212211112122121221111112222221212122112222122222111111111111111111111111111", "positions_angstrom": [[1.872, 6.254, 13.438], [7.17, 9.464, 11.877], [2.044, 8.267, 11.058], [0.215, 1.533, 13.235], [0.609, 6.159, 12.417], [1.683, 9.349, 5.82], [9.221, 6.712, 9.51], [3.358, 4.165, 8.416], [4.925, 0.256, 5.578], [8.488, 7.871, 10.323], [9.61, 0.079, 6.005], [5.833, 0.377, 8.045], [3.438, 1.205, 11.292], [0.012, 7.313, 8.697], [5.95, 8.423, 5.248], [5.747, 9.278, 8.315], [8.212, 1.591, 9.823], [3.318, 2.361, 12.425], [7.364, 8.308, 6.093], [6.859, 0.657, 15.182], [2.105, 6.207, 7.664], [3.152, 6.267, 12.432], [8.967, 1.576, 5.827], [7.105, 4.06, 15.003], [4.511, 8.769, 7.369], [5.629, 8.944, 9.83], [7.072, 8.589, 7.676], [4.584, 9.181, 5.775], [8.246, 10.465, 9.788], [4.824, 0.347, 11.486], [1.116, 0.447, 8.125], [1.345, 9.312, 17.036], [8.209, 4.13, 6.517], [3.106, 8.949, 5.097], [10.104, 9.525, 11.509], [4.57, 3.511, 15.322], [6.902, 2.168, 10.61], [6.329, 1.235, 13.777], [8.014, 2.541, 6.749], [8.266, 6.064, 8.417], [8.548, 9.351, 10.927], [0.682, 6.831, 7.292], [0.907, 7.991, 6.214], [0.504, 3.663, 11.886], [5.598, 9.414, 11.365], [1.533, 2.036, 8.11], [9.932, 2.509, 12.199], [8.243, 2.182, 8.321], [1.532, 5.079, 10.03], [2.145, 10.183, 7.132], [6.48, 2.259, 6.341], [1.181, 9.639, 11.018], [10.131, 0.107, 7.562], [10.202, 5.732, 6.636], [3.21, 0.736, 14.978], [7.892, 6.78, 5.923], [8.597, 5.654, 6.867], [3.987, 2.076, 7.15], [8.492, 9.428, 5.685], [9.55, 5.484, 10.502], [5.519, 4.528, 14.525], [3.637, 6.539, 9.845], [9.533, 1.918, 10.731], [5.31, 1.259, 6.782], [0.48, 10.253, 5.126], [3.439, 1.842, 9.795], [3.064, 2.584, 8.348], [1.174, 10.234, 9.536], [4.619, 8.241, 11.911], [2.675, 5.5, 8.983], [3.399, 7.346, 11.264], [0.443, 5.116, 11.212], [1.888, 2.696, 15.702], [7.958, 0.719, 18.708], [2.022, 9.585, 23.124], [0.319, 0.588, 21.44], [3.557, 4.279, 19.556], [3.759, 8.686, 17.986], [9.02, 9.585, 23.123], [3.803, 1.992, 16.396], [0.121, 4.552, 19.472], [3.772, 9.259, 24.937], [2.078, 9.892, 19.76], [6.249, 8.119, 17.664], [8.932, 5.888, 19.417], [2.018, 1.613, 22.923], [1.974, 1.422, 20.69], [0.263, 5.823, 21.306], [3.721, 5.622, 21.316], [5.521, 4.334, 23.123], [9.035, 3.197, 20.053], [9.022, 4.337, 23.126], [5.51, 1.429, 20.786], [3.616, 0.888, 18.337], [3.771, 1.566, 24.877], [0.27, 6.818, 24.887], [3.773, 10.698, 23.406], [7.118, 7.848, 20.335], [7.272, 6.817, 24.882], [2.022, 4.337, 23.121], [2.034, 4.954, 14.371], [7.282, 0.686, 21.348], [3.787, 0.286, 21.194], [5.472, 6.774, 20.792], [0.274, 4.007, 24.936], [7.125, 5.447, 21.313], [5.521, 8.113, 24.513], [0.27, 10.7, 23.407], [6.1, 7.893, 15.744], [7.27, 4.008, 24.938], [2.528, 6.409, 16.762], [0.27, 9.261, 24.936], [9.019, 1.614, 22.926], [9.048, 8.805, 17.676], [0.15, 9.502, 18.549], [0.496, 7.94, 19.965], [1.511, 3.238, 20.136], [9.115, 1.146, 20.496], [2.072, 6.981, 20.807], [9.02, 8.114, 24.513], [9.022, 6.865, 22.929], [3.773, 6.817, 24.885], [5.521, 2.862, 24.512], [5.519, 1.612, 22.926], [0.271, 1.567, 24.879], [9.16, 7.328, 20.781], [7.269, 9.258, 24.937], [1.687, 7.64, 14.237], [5.519, 6.86, 22.929], [7.714, 4.049, 17.612], [9.021, 2.862, 24.512], [2.02, 8.114, 24.516], [5.4, 5.337, 19.355], [5.572, 10.143, 19.557], [0.272, 5.452, 23.414], [5.522, 9.584, 23.121], [3.772, 5.451, 23.411], [7.272, 1.566, 24.883], [2.491, 8.151, 15.942], [7.272, 5.449, 23.411], [2.02, 6.865, 22.932], [2.021, 2.862, 24.509], [7.272, 10.7, 23.409], [3.771, 4.008, 24.936], [7.369, 4.471, 19.53], [5.787, 1.207, 16.454], [6.953, 9.563, 15.117], [0.362, 4.422, 17.59], [3.776, 9.813, 19.208], [5.516, 6.08, 14.89], [3.876, 2.706, 20.719], [2.039, 5.642, 19.378], [5.612, 4.168, 12.928], [3.872, 8.056, 20.444], [8.595, 3.089, 12.892], [8.374, 5.354, 14.791], [9.92, 4.758, 15.058], [1.865, 4.615, 16.34], [6.248, 2.689, 19.384], [4.332, 8.61, 15.527], [0.205, 0.958, 19.073], [8.176, 1.386, 15.81], [8.064, 6.689, 15.831], [3.273, 3.622, 17.686], [7.461, 9.199, 18.785], [6.731, 2.636, 12.497], [7.377, 2.146, 17.464], [9.029, 9.432, 20.221], [2.036, 1.882, 13.865], [2.156, 0.246, 11.759], [8.269, 5.949, 13.233]]}, "run_times": ["melt and quench of 2 cells with the learned potential PET-MAD, 64 runs (171 atoms): 4,347 to 7,940 s each on 4 vCPUs (AMD EPYC).", "r²SCAN relaxation, 126 runs (171 atoms): 133 to 1,594 s each on 16 vCPUs (AMD EPYC, Intel Xeon).", "HSE06 single point, 4 runs (171 atoms): 742 to 1,314 s each on 16 vCPUs (AMD EPYC)."]}